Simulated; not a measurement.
{"formula": "Y4MgPd", "space_group": "F-43m", "property": "magnetic moments under pressure", "method": {"name": "r²SCAN, from cells of slightly less and more volume with the shape and atoms relaxed, at 0 K", "program": "dft", "known_error": "In our tests of r²SCAN on three strongly magnetic metals, the net moment's fall with pressure was within 12% of the measured one in two of them, but three times too small in YFe₂, and in 29 crystals whose d ln m/d ln V was 1 or more, another meta-GGA found no magnetic order in half, and typically differed by a factor of two in the rest."}, "caution": "The crystal's structure or ground state is in some doubt; see the notes after the results.", "values": {"log_moment_slope_with_log_volume": 12.0, "hydrostatic_bulk_modulus_GPa": 50.8}, "structure": {"cell": {"a": 13.893}, "sites": [["Y", "16e", 0.0996, 0.0996, 0.0996], ["Y", "24f", 0.316, 0, 0], ["Y", "24g", 0.5609, 0.25, 0.25], ["Mg", "16e", 0.3293, 0.3293, 0.3293], ["Pd", "16e", 0.893, 0.893, 0.893]], "relaxed_in": "r²SCAN", "starting_structure": "a calculated one from the Materials Project"}, "ground_state": {"method": "r²SCAN", "program": "dft", "energy_above_hull_meV_per_atom": 0, "magnetic_order": "ferromagnetic", "kind_of_order_is_decided_in_this_method": false}, "notes_on_the_results": {"notes": ["With 2% less and more volume (steps of 0.02 in ln V), and the shape and atoms relaxed, in the same magnetic order, the pressure changes by +1.05 and −0.98 GPa, which is a bulk modulus of 50.8 GPa.", "The integral of the spin density's size, which is 0.14 μB per atom, changes by −25.22% when squeezed and by +22.77% when stretched, so d ln m/d ln V is 12.00. The net moment changes by −0.171 and +0.163 μB per formula unit.", "The remaining notes are on the crystal's structure and ground state.", "The magnetic order is undecided, since a rougher run with opposed spins, which are slight within the atomic spheres, ended near or below parallel spins and wasn't followed up. DFT often gives a metal weak moments that the real one lacks, so this one's may not be real."]}, "run_times": {"this_property": ["r²SCAN relaxation in a fixed cell, 3 runs (24 atoms, 5×5×5 k-mesh, spin-polarised): from 95 s (3 steps) to 2.3 min (4 steps) on 16 vCPUs (AMD EPYC), summing to 6.0 min."]}}